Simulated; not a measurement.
{"formula": "ScU3O10", "space_group": "P-1", "property": "band gap", "method": {"name": "HSE06, without phonons or spin–orbit coupling", "program": "dft", "known_error": "We have no test on such magnets, and in our tests on four magnetic dioxides of actinides HSE06 missed the measured gap by 0.3 eV on average."}, "notes": ["Whether the gap is direct is judged in the zone of the magnetic cell, which is twice as large as the crystal's primitive cell and folds its bands.", "Spin–orbit coupling, which is left out, splits a partly filled f shell, and may change this gap markedly.", "The remaining notes are on the crystal's structure and ground state.", "The ground state's moments on uranium are the spins alone, without the orbital moments that spin–orbit coupling brings. The real moments on uranium, and their order, may be quite different, or they may vanish.", "r²SCAN+U can choose the wrong magnetic order, or give one to a crystal that really has none."], "caution": "The crystal's structure or ground state is in some doubt; see the notes after the results.", "structure": {"cell": {"a": 5.56, "b": 5.631, "c": 7.682, "alpha": 70.46, "beta": 70.75, "gamma": 72.84}, "sites": [["Sc", "1a", 0, 0, 0], ["U", "1b", 0, 0, 0.5], ["U", "2i", 0.4688, 0.5471, 0.2339], ["O", "2i", 0.1064, 0.8988, 0.2484], ["O", "2i", 0.2325, 0.327, 0.3494], ["O", "2i", 0.2942, 0.2373, 0.868], ["O", "2i", 0.3056, 0.6867, 0.9599], ["O", "2i", 0.3228, 0.7057, 0.5372]], "relaxed_in": "r²SCAN+U (U = 1 eV on uranium)", "starting_structure": "a guess, made by putting other elements into another crystal's structure, and relaxing or resizing it with learned potentials"}, "values": {"band_gap_eV": 2.7, "gap_type": "direct", "least_direct_gap_eV": 2.7, "band_gap_with_spin_orbit_eV": null, "sizes_of_the_largest_moments_within_atomic_spheres_μB": {"U": 0.85}}, "ground_state": {"method": "r²SCAN+U", "program": "dft", "energy_above_hull_meV_per_atom": 0, "band_gap_eV": 1.33, "band_gap_with_spin_orbit_eV": 1.01, "magnetic_order": "antiferromagnetic", "kind_of_order_is_decided_in_this_method": false}, "notes_on_the_results": {"notes": ["HSE06 with spin–orbit coupling isn't set up here for magnets. The change that the coupling makes in r²SCAN+U would leave a gap of 2.38 eV, but what it does to this partly filled shell there needn't hold in HSE06.", "The remaining notes are on the crystal's structure and ground state.", "The magnetic order is undecided, since the lowest states are too close to rank with confidence."]}, "run_times": {"this_property": ["HSE06 single point with band energies, 2 runs (28 atoms, 20 k-points, bands at 2 k-points, spin-polarised): 16 to 17 min each on 16 vCPUs (AMD EPYC).", "PBEsol+U single point, 2 runs (28 atoms, 8 k-points, spin-polarised): 51 to 79 s each on 4 vCPUs (Intel Xeon).", "PBEsol+U search for the lowest filling of the orbitals (28 atoms, 8 k-points, spin-polarised, light settings): 3.4 min on 4 vCPUs (AMD EPYC).", "Together these used 9.1 vCPU-hours."]}}